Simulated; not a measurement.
{"formula": "NiSi", "space_group": "Pnma", "property": "the elastic constants, and the bulk, shear and Young's moduli", "method": {"name": "small strains, starting from the crystal as relaxed in RPBE", "program": "our DFT code", "run_in": "RPBE", "as_run": ["Our DFT code strained the relaxed crystal, in RPBE."], "in_general": "The cell is strained slightly along each independent direction, its atoms are relaxed, and the elastic constants are read from the stresses, in the ground state's own method and magnetic order. The moduli are Hill's means for a dense polycrystal at 0 K. They say how a perfect crystal gives at first, and nothing of when it yields or breaks. Our DFT code, VASP or ABINIT gives the forces and stresses, and our own scripts fit the constants to them. Outside our DFT code they also relax the atoms, and they correct VASP's stress for its cutoff."}, "notes": ["Our DFT code strained the relaxed crystal, in RPBE."], "caution": "Some of these results are doubtful; see the notes after them.", "values": {"bulk_modulus_in_GPa": 157, "shear_modulus_in_GPa": 74, "Young's_modulus_in_GPa": 192}, "structure": {"cell": {"a": 5.217, "b": 3.374, "c": 5.672}, "sites": [["Ni", "4c", 0.0077, 0.25, 0.1887], ["Si", "4c", 0.1789, 0.25, 0.5824]], "relaxed_in": "RPBE", "starting_structure": "a measured one from the Crystallography Open Database"}, "notes_on_the_results": {"notes": ["Elastic constants in GPa (atoms relaxed under strains of about 2%, x along a and y in the plane of a and b): C₁₁ = 254, C₁₂ = 154, C₁₃ = 85.7, C₂₂ = 198, C₂₃ = 137, C₃₃ = 218, C₄₄ = 101, C₅₅ = 122, C₆₆ = 120.", "A polycrystal, by Hill's mean: bulk modulus 157 GPa, shear modulus 73.9 GPa, Young's modulus 192 GPa, Poisson's ratio 0.30. The crystal is so anisotropic that the mean is only a rough guide, since Reuss's and Voigt's bounds put the shear modulus between 59.6 and 88.2 GPa."]}, "run_times": {"this_calculation": ["Our DFT code, RPBE relaxation in a fixed cell for the elastic constants, 6 runs (8 atoms, 3,120 k-points): from 37 s to 61 s (both of those: 4 steps) on 16 vCPUs (AMD EPYC), summing to 5.1 min."]}}